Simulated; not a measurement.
{"formula": "KHg2InSe4", "space_group": "I222", "property": "orbital make-up of the electronic states", "method": {"name": "r²SCAN+rVV10, with Löwdin's projections of the states", "program": "our DFT code", "known_error": "In our tests on 61 crystals, our DFT code and VASP agreed within 0.05 eV on a centre and 1 point on a share nine times in ten, but another choice of orbitals often changes a share by 10 to 60% of itself, and typically moves a centre by 0.1 eV, or by 0.3 for an early metal's d and 0.7 for a metal's p."}, "notes": ["Our DFT code projects the states on free atoms' orbitals, made orthogonal by Löwdin's method, and our own script averages over energy, so counts and shares are approximate.", "A shell's centre is the mean energy of the middle 80% of its filled states, over all its element's atoms, and its marks are the means around their 10% and 90% points. Its count includes its share of the bonds, so a formally empty shell has one too.", "Energies are from the valence-band top, and states are counted down to −17 eV. A shell may have gaps between its marks, so its centre is a mean and needn't be a level. Weight in a distant band can pull a mark far out, and the centre too.", "The shares of the highest filled and the lowest empty state are means over any states that are degenerate with them. Those within 0.3 eV can differ, since a flatter band nearby can outweigh that state.", "These states are calculated without spin–orbit coupling, which would split Hg 5d, In 5p and Se 4p.", "The remaining notes are on the crystal's structure and ground state.", "The gap in r²SCAN+rVV10 is typically 20 to 30% too narrow, by our tests."], "caution": "Some of these results are doubtful; see the notes after them.", "structure": {"cell": {"a": 6.949, "b": 8.11, "c": 8.534}, "sites": [["K", "2a", 0, 0, 0], ["Hg", "4j", 0, 0.5, 0.1839], ["In", "2c", 0, 0, 0.5], ["Se", "8k", 0.2177, 0.1869, 0.3265]], "relaxed_in": "r²SCAN+rVV10", "starting_structure": "a calculated one from the Alexandria database"}, "values": {"filled_shells": {"K 3p": {"electrons_per_atom": 6.0, "centre_eV": -12.78, "lower_mark_eV": -12.9, "upper_mark_eV": -12.5}, "Hg 5d": {"electrons_per_atom": 9.9, "centre_eV": -6.43, "lower_mark_eV": -6.9, "upper_mark_eV": -5.7}, "In 5s": {"electrons_per_atom": 1.0, "centre_eV": -5.55, "lower_mark_eV": -12.5, "upper_mark_eV": -3.7}, "In 5p": {"electrons_per_atom": 1.6, "centre_eV": null, "lower_mark_eV": null, "upper_mark_eV": -1.1}, "Se 4p": {"electrons_per_atom": 4.8, "centre_eV": -1.55, "lower_mark_eV": -4.7, "upper_mark_eV": -0.3}}, "shares_within_0.3_eV_of_the_valence_band_top_percent": {"Se 4p": 94, "Hg 5d": 2, "In 5p": 1, "the rest": 3}, "shares_within_0.3_eV_of_the_conduction_band_bottom_percent": {"Se 4p": 39, "In 5s": 6, "Hg 5d": 5, "the rest": 50}, "shares_of_the_highest_filled_state_percent": {"Se 4p": 96, "Hg 5d": 2, "the rest": 1}, "shares_of_the_lowest_empty_state_percent": {"Se 4p": 36, "Hg 5d": 6, "In 5s": 5, "the rest": 53}}, "ground_state": {"method": "r²SCAN+rVV10", "program": "our DFT code", "energy_above_hull_meV_per_atom": 18, "magnetic_order": "none"}, "notes_on_the_results": {"notes": ["Part of In 5p lies far down, among the s bands, which pull its lower mark down to −12.2 eV, and can pull its centre too, which comes out at −4.95 eV, so neither is given as a value.", "The highest energy at which K 3p holds most of the states is −12.57 eV, with no empty range between that and the next filled states.", "The rest of the states lies in shells that aren't named, such as most elements' outer s, or in no orbital, as between the atoms. At the conduction-band bottom it is so large that the named shells are a poor description. Most metals' empty p shells aren't projected on, so their neighbours' counts and shares take in part of that weight."]}, "run_times": {"this_property": ["Our DFT code, r²SCAN+rVV10 single point with density of states (8 atoms, 5×5×5 k-mesh, 11×11×11 k-mesh for the density of states): 46 s on 16 vCPUs (Intel Xeon)."]}}